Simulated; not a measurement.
{"formula": "Mg4Pt5Sb4", "space_group": "R3m", "property": "Bader charges", "method": {"name": "r²SCAN, with Bader's analysis of the density", "program": "our DFT code", "known_error": "In our tests on over 100 crystals, our DFT code's and VASP's mean charges of an element differed by 0.01 e in the median, and by about 0.3 e at most, in perchlorates, where our DFT code's match a calculation with all the electrons."}, "notes": ["Sites are numbered by element in the order of the structure's list, and are given only where an element's atoms differ by 0.05 e or more.", "A Bader charge is not an oxidation state: in a salt it's usually smaller, and in an alloy it also counts how the atoms share the space.", "Our own script averages the atoms' charges, and gives any maximum of the density on a bond between two like atoms of a non-metal or metalloid to those atoms.", "Electrons between the atoms, as in an electride, count as an atom's unless the density has a maximum there.", "The values leave out spin–orbit coupling."], "structure": {"cell": {"a": 4.497, "c": 44.091}, "sites": [["Mg", "3a", 0, 0, 0], ["Mg", "3a", 0, 0, 0.2449], ["Mg", "3a", 0, 0, 0.4954], ["Mg", "3a", 0, 0, 0.747], ["Pt", "3a", 0, 0, 0.0604], ["Pt", "3a", 0, 0, 0.3133], ["Pt", "3a", 0, 0, 0.5588], ["Pt", "3a", 0, 0, 0.8083], ["Pt", "3a", 0, 0, 0.9327], ["Sb", "3a", 0, 0, 0.1222], ["Sb", "3a", 0, 0, 0.374], ["Sb", "3a", 0, 0, 0.6236], ["Sb", "3a", 0, 0, 0.8694]], "relaxed_in": "r²SCAN", "starting_structure": "a calculated one from the Open Quantum Materials Database"}, "values": {"mean_charges_e": {"Mg": 1.64, "Pt": -1.49, "Sb": 0.23}, "charges_of_unlike_sites_e": {"Pt1": -1.75, "Pt2": -1.42, "Pt3": -1.45, "Pt4": -1.74, "Pt5": -1.12, "Sb1": 0.08, "Sb2": 0.14, "Sb3": 0.45, "Sb4": 0.26}, "mean_basin_volumes_Å3": {"Mg": 5.9, "Pt": 27.0, "Sb": 24.7}}, "ground_state": {"method": "r²SCAN", "program": "our DFT code", "energy_above_hull_meV_per_atom": 73, "magnetic_order": "none"}, "run_times": {"this_property": ["Our DFT code, r²SCAN single point with Bader charges (13 atoms, 432 k-points): 18 s on 16 vCPUs (Intel Xeon)."]}}